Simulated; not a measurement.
{"formula": "ZrWFe4", "space_group": "F-43m", "property": "Bader charges", "method": {"name": "r²SCAN, with Bader's analysis of the density", "program": "our DFT code", "known_error": "In our tests on over 100 crystals, our DFT code's and VASP's mean charges of an element differed by 0.01 e in the median, and by about 0.3 e at most, in perchlorates, where our DFT code's match a calculation with all the electrons."}, "notes": ["A Bader charge is not an oxidation state: in a salt it's usually smaller, and in an alloy it also counts how the atoms share the space.", "Our own script averages the atoms' charges, and gives any maximum of the density on a bond between two like atoms of a non-metal or metalloid to those atoms.", "Electrons between the atoms, as in an electride, count as an atom's unless the density has a maximum there.", "The values leave out spin–orbit coupling.", "The remaining notes are on the crystal's structure and ground state.", "r²SCAN puts the magnetic metals Cr, Fe and Co too low in energy beside many of their compounds, so one that has been made can seem unstable, most of all where that element is among its competing phases.", "r²SCAN can give a metal moments that are too large, or that the real one lacks, and can choose the wrong order."], "structure": {"cell": {"a": 6.929}, "sites": [["Zr", "4a", 0, 0, 0], ["W", "4c", 0.25, 0.25, 0.25], ["Fe", "16e", 0.6243, 0.6243, 0.6243]], "relaxed_in": "r²SCAN", "starting_structure": "a calculated one from the Alexandria database"}, "values": {"mean_charges_e": {"Zr": 1.52, "W": -0.24, "Fe": -0.32}, "mean_basin_volumes_Å3": {"Zr": 12.9, "W": 19.2, "Fe": 12.8}}, "ground_state": {"method": "r²SCAN", "program": "our DFT code", "energy_above_hull_meV_per_atom": 159, "magnetic_order": "ferromagnetic"}, "run_times": {"this_property": ["Our DFT code, r²SCAN single point with Bader charges (6 atoms, 1,024 k-points, spin-polarised): 57 s on 4 vCPUs (Intel Xeon)."]}}